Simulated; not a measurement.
{"formula": "BaSnF4", "space_group": "P4/nmm", "property": "infrared spectrum", "method": {"name": "r²SCAN+rVV10, from the harmonic vibrations at Γ and the Born charges, with the response to a field in r²SCAN", "program": "dft", "known_error": "In our tests of r²SCAN on 200 measured infrared and Raman lines of 41 crystals, half of the frequencies were within 1.6% and nine in ten within 7%, soft ones worst, but no intensity was compared with a measurement."}, "notes": ["By symmetry, the optical modes are 4A1g + 2B1g + 6Eg, seen in Raman spectra alone; 4A2u + 5Eu, seen in infrared spectra alone; and B2u, seen in neither.", "The lines are at their harmonic, transverse frequencies. Stability away from Γ wasn't calculated. Only some are described one by one, mostly the strongest. Intensities are areas, averaged over directions and for a mole of the formula as it's written. A relative one has the largest as 100, and is null where symmetry forbids the line. Brackets give the direction of the field that is absorbed. Only the main shares of the kinetic energy are given. A line with no motion named may still stretch bonds.", "The values leave out spin–orbit coupling.", "The remaining notes are on the crystal's structure and ground state.", "The gap of a halide in r²SCAN+rVV10 is typically 25 to 35% too narrow, by our tests."], "values": {"infrared_active_lines": 9, "strongest_line_cm-1": 144, "its_intensity_km_per_mol": 595, "total_intensity_km_per_mol": 2071, "highest_polar_longitudinal_frequency_cm-1": 460, "lines": [{"frequency_cm-1": 50, "symmetry": "Eg", "relative_intensity": null, "raman_active": true, "kinetic_energy": "Sn 71%, F 29%"}, {"frequency_cm-1": 59, "symmetry": "Eu (⊥ c)", "relative_intensity": 19, "raman_active": false, "kinetic_energy": "Ba 47%, Sn 29%, F 24%"}, {"frequency_cm-1": 92, "symmetry": "Eu (⊥ c)", "relative_intensity": 78, "raman_active": false, "kinetic_energy": "F 82%, Sn 16%", "motion": "stretches Sn–F"}, {"frequency_cm-1": 144, "symmetry": "Eu (⊥ c)", "relative_intensity": 100, "raman_active": false, "kinetic_energy": "F 79%, Sn 20%"}, {"frequency_cm-1": 224, "symmetry": "Eu (⊥ c)", "relative_intensity": 16, "raman_active": false, "kinetic_energy": "F 91%"}, {"frequency_cm-1": 246, "symmetry": "A2u (∥ c)", "relative_intensity": 58, "raman_active": false, "kinetic_energy": "F 78%, Sn 19%"}, {"frequency_cm-1": 320, "symmetry": "Eu (⊥ c)", "relative_intensity": 48, "raman_active": false, "kinetic_energy": "F 100%", "motion": "stretches Sn–F"}, {"frequency_cm-1": 322, "symmetry": "A2u (∥ c)", "relative_intensity": 7, "raman_active": false, "kinetic_energy": "F 93%"}, {"frequency_cm-1": 420, "symmetry": "A2u (∥ c)", "relative_intensity": 17, "raman_active": false, "kinetic_energy": "F 88%", "motion": "stretches Sn–F"}, {"frequency_cm-1": 457, "symmetry": "A1g", "relative_intensity": null, "raman_active": true, "kinetic_energy": "F 84%", "motion": "stretches Sn–F"}], "all_absorbing_lines_cm-1": [59, 92, 105, 144, 224, 246, 320, 322, 420], "their_relative_intensities": [19, 78, 6, 100, 16, 58, 48, 7, 17]}, "structure": {"origin_choice": 2, "cell": {"a": 4.307, "c": 10.823}, "sites": [["Ba", "2c", 0.25, 0.25, 0.1367], ["Sn", "2c", 0.25, 0.25, 0.6199], ["F", "2a", 0.75, 0.25, 0], ["F", "2c", 0.25, 0.25, 0.8116], ["F", "4f", 0.75, 0.25, 0.3186]], "relaxed_in": "r²SCAN+rVV10", "starting_structure": "a calculated one from the Materials Project"}, "ground_state": {"method": "r²SCAN+rVV10", "program": "dft", "energy_above_hull_meV_per_atom": 0, "magnetic_order": "none"}, "notes_on_the_results": {"notes": ["The Born charges, as means over directions and each element's atoms, are 2.79 for Ba, 3.11 for Sn and −1.47 for F."]}, "run_times": {"this_property": ["r²SCAN+rVV10 finite-difference Γ-point phonons with their ground state (12 atoms, 64 k-points): 2.4 min on 16 vCPUs (AMD EPYC).", "r²SCAN DFPT permittivity and Born charges with their ground state (12 atoms, 64 k-points, 64-point k-mesh for the field's response in a reduced basis): 42 s on 16 vCPUs (AMD EPYC).", "Together these used 50 vCPU-minutes."]}}